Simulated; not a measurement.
{"formula": "SrMgSn(PO4)2", "space_group": "P-1", "property": "Bader charges", "method": {"name": "r²SCAN, with Bader's analysis of the density", "program": "our DFT code", "known_error": "In our tests on over 100 crystals, our DFT code's and VASP's mean charges of an element differed by 0.01 e in the median, and by about 0.3 e at most, in perchlorates, where our DFT code's match a calculation with all the electrons."}, "notes": ["Sites are numbered by element in the order of the structure's list, and are given only where an element's atoms differ by 0.05 e or more.", "A Bader charge is not an oxidation state: in a salt it's usually smaller, and in an alloy it also counts how the atoms share the space.", "Our own script averages the atoms' charges, and gives any maximum of the density on a bond between two like atoms of a non-metal or metalloid to those atoms.", "The values leave out spin–orbit coupling.", "The remaining notes are on the crystal's structure and ground state.", "The gap in r²SCAN is typically 20 to 30% too narrow, by our tests."], "caution": "The crystal's structure or ground state is in some doubt; see the notes after the results.", "structure": {"cell": {"a": 5.392, "b": 8.338, "c": 10.251, "alpha": 119.42, "beta": 107.34, "gamma": 87.21}, "sites": [["Sr", "2i", 0.107, 0.2461, 0.5052], ["Mg", "2i", 0.3831, 0.19, 0.8863], ["Sn", "2i", -0.0181, 0.716, 0.878], ["P", "2i", 0.1814, 0.7302, 0.246], ["P", "2i", 0.4484, 0.754, 0.7361], ["O", "2i", 0.0513, 0.2975, 0.8994], ["O", "2i", 0.1625, 0.9044, 0.3923], ["O", "2i", 0.1404, 0.567, 0.2745], ["O", "2i", 0.312, 0.2564, 0.3198], ["O", "2i", 0.3124, 0.9256, 0.7532], ["O", "2i", 0.2394, 0.5892, 0.6327], ["O", "2i", 0.4424, 0.7242, 0.2132], ["O", "2i", 0.5859, 0.7683, 0.9012]], "relaxed_in": "r²SCAN", "starting_structure": "a calculated one from the Materials Project"}, "values": {"mean_charges_e": {"Sr": 1.72, "Mg": 1.77, "Sn": 1.45, "P": 3.87, "O": -1.59}, "charges_of_unlike_sites_e": {"O1": -1.61, "O2": -1.58, "O3": -1.52, "O4": -1.55, "O5": -1.63, "O6": -1.57, "O7": -1.63, "O8": -1.59}, "mean_basin_volumes_Å3": {"Sr": 17.8, "Mg": 5.3, "Sn": 23.5, "P": 2.8, "O": 17.2}}, "ground_state": {"method": "r²SCAN", "program": "our DFT code", "energy_above_hull_meV_per_atom": 46, "magnetic_order": "none"}, "notes_on_the_results": {"notes": ["The remaining notes are on the crystal's structure and ground state.", "The crystal's relaxation moved far from the starting structure."]}, "run_times": {"this_property": ["Our DFT code, r²SCAN single point with Bader charges (26 atoms, 112 k-points): 25 s on 16 vCPUs (AMD EPYC)."]}}